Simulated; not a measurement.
{"formula": "Na2PuF6", "space_group": "Immm", "property": "altermagnetism and spin splitting", "method": {"name": "r²SCAN+U (U = 1 eV on Pu)", "program": "dft", "known_error": "Its classing of a given order agreed with a second analysis for all 137 antiferromagnets in our tests, so it is as sure as the calculated order and structure."}, "notes": ["The values leave out spin–orbit coupling.", "The remaining notes are on the crystal's structure and ground state.", "The moments on plutonium are the spins alone, without the orbital moment, which opposes the spin and is usually as large or larger. The real moments on plutonium, and their order, may be quite different, or they may vanish.", "r²SCAN+U can choose the wrong magnetic order, or give one to a crystal that really has none."], "caution": "The crystal's structure or ground state is in some doubt; see the notes after the results.", "values": {"is_altermagnet": false, "largest_spin_moment_within_a_sphere_μB": 3.53}, "structure": {"cell": {"a": 3.957, "b": 5.445, "c": 11.344}, "sites": [["Na", "4i", 0, 0, 0.3276], ["Pu", "2a", 0, 0, 0], ["F", "4h", 0, 0.2692, 0.5], ["F", "8l", 0, 0.2412, 0.1546]], "relaxed_in": "r²SCAN+U (U = 1 eV on Pu)", "starting_structure": "a calculated one, made by putting other elements into a structure from the Materials Project or the Crystallography Open Database and relaxing it with the learned potential PET-OMat"}, "ground_state": {"method": "r²SCAN+U", "program": "dft", "energy_above_hull_meV_per_atom": 6, "magnetic_order": "antiferromagnetic"}, "notes_on_the_results": {"notes": ["In the calculated order, spins are opposed in all of the Pu–Pu pairs at 3.96 Å and in all at 5.44 Å. The real crystal's pattern can be another.", "It isn't an altermagnet, since a translation takes one spin's atoms to the other's, which makes the two spins' bands the same at every k-point. None of the orders that were searched is one.", "The remaining notes are on the crystal's structure and ground state.", "The crystal lies 6 meV per atom above another structure of this formula, one built by analogy with a form of Na₂UF₆, in space group P-3.", "An order of the f orbitals strains the crystal by up to 0.2% and shifts atoms by up to 0.03 Å, which is averaged out in the structure that is given."]}}